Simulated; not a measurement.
{"formula": "BaSrIr2N2", "space_group": "P-4m2", "property": "optical response and colour of a metal", "method": {"name": "r²SCAN", "program": "dft", "known_error": "In our tests on 21 metals, its reflectance near 633 nm missed the measured one by 4 percentage points in the median, but by 19 to 28 in copper, TiN and AuAl₂, and in an earlier test by 38 in VN."}, "notes": ["The spectrum is that of independent particles, without local fields or spin–orbit coupling. The free electrons' damping isn't calculated, but taken as 0.1 eV. The transitions between bands are smeared by 0.1 eV, and their lifetimes, which would smooth peaks and dips, are left out.", "The lowest plasmon is taken as the first energy at which ε₁ rises through zero with an ε₂ under 2, or under 5 if that zero is sharp."], "structure": {"cell": {"a": 3.765, "c": 8.302}, "sites": [["Ba", "1a", 0, 0, 0], ["Sr", "1d", 0, 0, 0.5], ["Ir", "2f", 0.5, 0.5, 0.2654], ["N", "2g", 0, 0.5, 0.2654]], "relaxed_in": "r²SCAN", "starting_structure": "a calculated one from the Open Quantum Materials Database"}, "values": {"unscreened_plasma_energy_of_free_electrons_eV": 5.31, "least_unscreened_plasma_energy_over_polarisations_eV": 1.69, "polarisation_of_plasmon_and_onset": "across c", "lowest_plasmon_eV": null, "interband_onset_eV": null, "reflectance_percent": {"450 nm": 39, "550 nm": 37, "633 nm": 56, "650 nm": 57}, "permittivity_at_633_nm": {"ε1": -2.3, "ε2": 4.5}, "dip_in_reflectance": {"wavelength_nm": 550, "reflectance_percent": 36}, "interband_ε2": {"0.5 eV": 17, "0.75 eV": 9.7, "1 eV": 7.8, "1.25 eV": 10, "1.5 eV": 10, "2 eV": 4.0, "3 eV": 8.1, "5 eV": 3.5}, "plasmonic_quality_−ε1/ε2_at_633_nm": 0.52, "colour_CIELAB": {"L*": 71, "a*": 9, "b*": 3, "C*": 10}, "sunlight_absorbed_by_an_opaque_piece_percent": 44, "daylight_through_a_10_nm_film_percent": 50, "width_of_hyperbolic_range_eV": 0.57, "absorption_of_a_small_sphere_in_water_um2_per_um3": {"400 to 700 nm": 27, "700 to 1350 nm": 5.3}, "mean_interband_ε2_from_800_to_2500_nm": 10}, "ground_state": {"method": "r²SCAN", "program": "dft", "energy_above_hull_meV_per_atom": 20, "magnetic_order": "none"}, "notes_on_the_results": {"notes": ["A reflectance is a flat surface's at normal incidence, and the colour is that of its mirror reflection in daylight. They and ε are means over polarisations. The film is free-standing, and the sunlight is AM1.5G. The sphere is far smaller than the wavelength, and a value for a range is a mean over photon energy. The dip is the lowest clear local minimum from 390 to 750 nm, and its place is only rough.", "The crystal is so anisotropic that the film is calculated from the whole tensor of ε, and not from its mean. The film's value is the daylight that passes through flat grains which are much wider than the wavelength, averaged over all their orientations, for unpolarised light that falls face on. A single crystal 10 nm thick would pass 45 to 55%, depending on its orientation. A film whose grains are far smaller than its thickness would pass 51%, by Bruggeman's effective medium. We haven't tested either model of the grains against a measured film, and grains of a size between them can give a value outside both.", "The free electrons' plasma energy is 5.31 eV (6.4 across c and 1.7 along c). The plasmon is given for light polarised across c, where the crystal conducts best. That polarisation's ε₁ first rises through zero at 3.82 eV, but with an ε₂ of 3.3 that is too damped to count as a plasmon. With such a loss a zero counts only if its width is under a fifth of its energy, and this one's width is 1.54 eV. That polarisation has no plasmon up to 24 eV.", "Up to 8 eV, the mean ε₂ of the transitions between bands has local peaks of 10 at 1.3 eV and 8.5 at 2.9 eV. For light polarised across c, the ε₂ of the transitions between bands is already over 1 at 0.3 eV, the lowest energy that is looked at, so no onset is given.", "At 633 nm, by axis, ε is −7.2 + 4.6i across c and 7.4 + 4.4i along c. Depending on the polarisation, it reflects 71% across c and 26% along c, a contrast of 45 points.", "Between 0.5 and 5 eV, a small sphere of it in water absorbs with its most prominent peak at 3.46 eV, where its cross-section for each volume is 62 μm² per μm³ and ε is −1.8 + 3.7i for the polarisation that absorbs most. The sphere's plasmon needs ε₁ near −3.5 and a small ε₂.", "From 0.58 eV to 1.15 eV the crystal is hyperbolic: ε₁ is negative for one polarisation and positive for another, and in both larger in size than ε₂. The loss matters least at 0.72 eV, where ε is −74 + 25i across c and 7.2 + 2.3i along c. Its lower end is set by the positive ε₁, and just beyond it ε is 3.4 + 3.7i along c. Its upper end is set by the positive ε₁, and just beyond it ε is 12 + 13i along c. The next widest such range is from 1.58 to 2.08 eV."]}, "run_times": {"this_property": ["r²SCAN single point with independent-particle optics (6 atoms, 486 k-points, 89 bands, k·p interpolation between the k-points): 55 s on 4 vCPUs (AMD EPYC)."]}}